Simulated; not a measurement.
{"material": "Hf0.5Zr0.5O2 with Al on 3.12% of the cation sites and Ta on 3.12% of the cation sites, stress-free", "wanted": "its permittivity, stiffness and piezoelectric constants", "series": ["Hf0.5Zr0.5O2 with 1 Al on cation sites and 1 X on cation sites, in a cell of 32 formula units, stress-free: the element X changes", "Fluorite oxides with 1 Al on cation sites and 1 Ta on cation sites, in a cell of 32 formula units, stress-free: the host changes", "Hf0.5Zr0.5O2 with 1 X on cation sites and 1 Ta on cation sites, in a cell of 32 formula units, stress-free: the element X changes", "Hf0.5Zr0.5O2 with n Al on cation sites and n Ta on cation sites, in a cell of 32 formula units, stress-free: the number n changes"], "method": "Plane-wave PAW DFT in our DFT code, at 0 K, in a neutral periodic cell of 32 formula units, Hf15Zr15AlTaO64, with a smooth cutoff centred at 570 eV (510 in HSE06). Structures were searched with the learned potential PET-MAD, and relaxed on the forces of r²SCAN+rVV10. The cations are in one fixed quasi-random arrangement. The search for the tetragonal phase leans against forms in which Hf and Zr lose their eighth bond, so such a form can lie lower. The cell's edges are relaxed and its angles held, but for the monoclinic one. Values in r²SCAN, PBEsol, LDA and HSE06 are each relaxed again in that functional, on its own lattice. Gaps are between the last filled and the first empty level on four k-points that include Γ, after a search for lower electronic states. Optical permittivities and Born charges are by perturbation theory, on k-points that our DFT code refines. The ions' harmonic response, the stiffness and the Berry phases are by finite differences on the k-point (¼, ¼, ¼), and in HSE06 on those four points.", "definitions": "Permittivities are relative and at fixed strain, stiffnesses are at fixed field, and piezoelectric constants are the proper ones. All are those of one domain, with no part from moving walls, hopping defects or a change of phase. Axes 1, 2 and 3 are x, y and z, which lie along or near each cell's a, b and c. In the polar phase a is the long axis, and c points along the polarisation as counted from the fluorite structure. The tetragonal phase has a cell like the fluorite's, and its fourfold axis is that of its largest shift, which is usually a. d33f is along c, with the plane across it clamped. A mean is a third of the trace. The effective polar frequency is that at which one vibration with all the Born charges' strength would give the ions' part of the permittivity. The shifts are means along axis 3, for a field or a strain along it, and linearity is tested only there. Coordinations are Hoppe's effective ones.", "known_errors": ["Mean errors of r²SCAN+rVV10 against measurements at room temperature, with marks that were set beforehand: monoclinic and polar fluorites' static permittivity, 17% on 4 values (mark 25%); bulk yttria-stabilised zirconia's static permittivity, 21% on 4 values (mark 20%) and 44% on 1 change with doping, which misses; doped tetragonal and cubic films' static permittivity, 41% on 6 values (mark 25%), which misses; yttria-stabilised zirconia's optical permittivity, 9% on 1 value (mark 10%).", "For HfO2 and its alloys alone, the sizes were off by these amounts: static permittivity −31 to +145% (8 values).", "For ZrO2 and its alloys alone, the sizes were off by these amounts: static permittivity −11 to +27% (6 values); optical permittivity +9% (1 value).", "Laboratories differ by up to about half on these permittivities. Stiffnesses, piezoelectric constants, strained films and uncompensated vacancies weren't checked against measurements.", "Against denser k-meshes, in one or two doped cells, the semilocal permittivities, stiffnesses and e33 moved by 0.2% at most, and the shears' e by under 2%, but the one k-point splits tetragonal HfO2's two equal principal values by up to 6%.", "In 16 polar cells VASP, along our DFT code's patterns of shifts, differed on average by 2.9% in the ions' part of ε33, 3.7% in e33 and 0.6% in C33.", "In 3 doped hafnias, the standard deviation between two or three quasi-random arrangements was 0 to 2% in the monoclinic phase's mean static permittivity, 1 to 5% in the polar one's, 18 to 39% in the tetragonal one's and 7 to 43% in e33.", "In 5 doped zirconias, the standard deviation between two or three quasi-random arrangements was 0 to 1% in the monoclinic phase's mean static permittivity, 1 to 10% in the polar one's, 2 to 7% in the tetragonal one's and 3 to 32% in e33."], "doubts": ["Some of these results are doubtful; see the notes after them."], "phases": {"polar orthorhombic (Pca2₁)": {"mean_static_permittivity": {"r²SCAN+rVV10": 23.3, "r²SCAN": 24.2, "PBEsol": 24.6, "LDA": 23.1, "HSE06": 23.3}, "static_permittivity_11_22_33": {"r²SCAN+rVV10": [20.0, 25.2, 24.8], "r²SCAN": [20.5, 26.4, 25.8], "PBEsol": [21.2, 27.1, 25.5], "LDA": [20.1, 25.3, 23.8], "HSE06": [19.7, 25.4, 24.9]}, "mean_optical_permittivity": {"r²SCAN+rVV10": 4.88, "r²SCAN": 4.86, "PBEsol": 5.32, "LDA": 5.32, "HSE06": 4.54}, "e33_C_per_m2": {"r²SCAN+rVV10": -1.61, "r²SCAN": -1.51, "PBEsol": -1.52, "LDA": -1.68, "HSE06": -1.49}, "e31_C_per_m2": {"r²SCAN+rVV10": -2.03, "r²SCAN": -2.38, "PBEsol": -1.91, "LDA": -1.52, "HSE06": -2.42}, "e32_C_per_m2": {"r²SCAN+rVV10": -1.77, "r²SCAN": -1.78, "PBEsol": -1.68, "LDA": -1.61, "HSE06": -1.7}, "e15_C_per_m2": {"r²SCAN+rVV10": -0.33, "r²SCAN": -0.4, "PBEsol": -0.32, "LDA": -0.24, "HSE06": -0.42}, "e24_C_per_m2": {"r²SCAN+rVV10": 0.69, "r²SCAN": 0.72, "PBEsol": 0.75, "LDA": 0.75, "HSE06": 0.63}, "d33_pm_per_V": {"r²SCAN+rVV10": -2.3, "r²SCAN": -1.7, "PBEsol": -2.2, "LDA": -2.9, "HSE06": -1.7}, "d31_pm_per_V": {"r²SCAN+rVV10": -4.0, "r²SCAN": -5.8, "PBEsol": -3.8, "LDA": -2.0, "HSE06": -6.2}, "d32_pm_per_V": {"r²SCAN+rVV10": -2.3, "r²SCAN": -2.1, "PBEsol": -2.3, "LDA": -2.2, "HSE06": -1.7}, "d15_pm_per_V": {"r²SCAN+rVV10": -3.7, "r²SCAN": -5.0, "PBEsol": -3.8, "LDA": -2.5, "HSE06": -5.3}, "d24_pm_per_V": {"r²SCAN+rVV10": 7.8, "r²SCAN": 8.2, "PBEsol": 9.1, "LDA": 8.6, "HSE06": 7.1}, "d33f_pm_per_V": {"r²SCAN+rVV10": -4.11, "r²SCAN": -3.84, "PBEsol": -4.05, "LDA": -4.32, "HSE06": -3.7}, "C11_C22_C33_GPa": {"r²SCAN+rVV10": [366, 397, 391], "r²SCAN": [336, 395, 393], "PBEsol": [355, 382, 376], "LDA": [398, 401, 388], "HSE06": [330, 406, 403]}, "C23_C13_C12_GPa": {"r²SCAN+rVV10": [129, 106, 139], "r²SCAN": [128, 95, 126], "PBEsol": [127, 107, 138], "LDA": [135, 124, 159], "HSE06": [130, 91, 125]}, "C44_C55_C66_GPa": {"r²SCAN+rVV10": [89, 89, 127], "r²SCAN": [87, 81, 121], "PBEsol": [83, 83, 121], "LDA": [88, 93, 130], "HSE06": [90, 79, 121]}, "Hill_bulk_and_shear_moduli_GPa": {"r²SCAN+rVV10": [211, 111], "r²SCAN": [202, 107], "PBEsol": [206, 105], "LDA": [225, 112], "HSE06": [202, 108]}, "gap_eV": {"r²SCAN+rVV10": 4.12, "r²SCAN": 4.14, "PBEsol": 3.64, "LDA": 3.62, "HSE06": 5.32}, "lattice_constants_A": {"r²SCAN+rVV10": [5.248, 5.022, 5.051], "r²SCAN": [5.268, 5.032, 5.066], "PBEsol": [5.24, 5.017, 5.045], "LDA": [5.193, 4.979, 5.002], "HSE06": [5.258, 5.027, 5.06]}, "what_explains_them_in_r²SCAN+rVV10": {"volume_per_cation_site_A3": 33.28, "density_g_per_cm3": 8.229, "by_element": {"Al": {"coordination": 5.6, "bond_A": 1.969, "bader_charge_e": 2.6, "mean_born_charge_e": 3.5, "shift_against_O_pm_per_MV_per_cm": 0.4, "shift_against_O_pm_per_percent_of_strain": -0.69}, "Hf": {"coordination": 6.7, "bond_A": 2.128, "bader_charge_e": 2.73, "mean_born_charge_e": 5.24, "shift_against_O_pm_per_MV_per_cm": 0.78, "shift_against_O_pm_per_percent_of_strain": -1.09}, "Zr": {"coordination": 6.7, "bond_A": 2.142, "bader_charge_e": 2.69, "mean_born_charge_e": 5.31, "shift_against_O_pm_per_MV_per_cm": 0.84, "shift_against_O_pm_per_percent_of_strain": -1.2}, "Ta": {"coordination": 6.5, "bond_A": 2.043, "bader_charge_e": 3.04, "mean_born_charge_e": 6.27, "shift_against_O_pm_per_MV_per_cm": 0.8, "shift_against_O_pm_per_percent_of_strain": -1.15}, "O": {"coordination": 3.4, "bond_A": 2.125, "bader_charge_e": -1.36, "mean_born_charge_e": -2.63}}, "largest_shear_stress_that_the_held_shape_leaves_GPa": 0.8, "anions'_mean_polar_shift_A": 0.273, "effective_polar_frequency_per_cm": 307, "ions'_part_of_the_permittivity_33": {"linear": 19.9, "between fields of ±1 MV/cm": 19.9}, "with_the_ions_clamped": {"e33_C_per_m2": 0.62, "C33_GPa": 444}, "ions'_part_of_e33_C_per_m2": {"linear": -2.23, "between strains of ±0.5%": -2.23}}}, "tetragonal (P4₂/nmc)": {"mean_static_permittivity": {"r²SCAN+rVV10": 57.0, "r²SCAN": 45.8, "PBEsol": 65.1, "LDA": 55.2, "HSE06": 37.4}, "static_permittivity's_principal_values": {"r²SCAN+rVV10": [18.0, 59.6, 93.3], "r²SCAN": [18.3, 50.4, 68.6], "PBEsol": [19.3, 64.1, 112.0], "LDA": [19.6, 65.9, 80.2], "HSE06": [18.4, 41.2, 52.7]}, "mean_optical_permittivity": {"r²SCAN+rVV10": 4.9, "r²SCAN": 4.86, "PBEsol": 5.34, "LDA": 5.38, "HSE06": 4.55}, "gap_eV": {"r²SCAN+rVV10": 4.44, "r²SCAN": 4.36, "PBEsol": 3.95, "LDA": 3.78, "HSE06": 5.53}, "lattice_constants_A": {"r²SCAN+rVV10": [5.197, 5.057, 5.055], "r²SCAN": [5.223, 5.075, 5.069], "PBEsol": [5.181, 5.051, 5.05], "LDA": [5.107, 5.006, 5.009], "HSE06": [5.207, 5.07, 5.063]}, "share_of_Hf_and_Zr_with_eight_bonds_of_those_that_vacancies_allow": {"r²SCAN+rVV10": 0.87, "r²SCAN": 0.63, "PBEsol": 0.87, "LDA": 1.0, "HSE06": 0.6}, "no_value": {"r²SCAN+rVV10": "It's unstable against some strain, so nothing that rests on its stiffness is given."}, "what_explains_them_in_r²SCAN+rVV10": {"volume_per_cation_site_A3": 33.21, "density_g_per_cm3": 8.245, "by_element": {"Al": {"coordination": 4.0, "bond_A": 1.825, "bader_charge_e": 2.59, "mean_born_charge_e": 3.24, "shift_against_O_pm_per_MV_per_cm": 1.35}, "Hf": {"coordination": 6.4, "bond_A": 2.128, "bader_charge_e": 2.74, "mean_born_charge_e": 5.29, "shift_against_O_pm_per_MV_per_cm": 2.8}, "Zr": {"coordination": 6.5, "bond_A": 2.142, "bader_charge_e": 2.7, "mean_born_charge_e": 5.38, "shift_against_O_pm_per_MV_per_cm": 2.87}, "Ta": {"coordination": 5.9, "bond_A": 2.015, "bader_charge_e": 3.04, "mean_born_charge_e": 6.27, "shift_against_O_pm_per_MV_per_cm": 3.41}, "O": {"coordination": 3.1, "bond_A": 2.116, "bader_charge_e": -1.36, "mean_born_charge_e": -2.65}}, "largest_shear_stress_that_the_held_shape_leaves_GPa": 1.1, "anions'_mean_tetragonal_shift_along_a_b_c_A": [0.29, 0.01, 0.03], "effective_polar_frequency_per_cm": 183, "ions'_part_of_the_permittivity_33": {"linear": 68.4, "between fields of ±1 MV/cm": 68.2}}}, "monoclinic (P2₁/c)": {"mean_static_permittivity": {"r²SCAN+rVV10": 18.8, "r²SCAN": 19.2, "PBEsol": 19.7, "LDA": 18.7, "HSE06": 18.5}, "static_permittivity's_principal_values": {"r²SCAN+rVV10": [15.4, 19.7, 21.3], "r²SCAN": [15.9, 19.9, 21.7], "PBEsol": [16.2, 20.4, 22.4], "LDA": [15.3, 19.5, 21.3], "HSE06": [15.6, 19.0, 20.7]}, "mean_optical_permittivity": {"r²SCAN+rVV10": 4.73, "r²SCAN": 4.69, "PBEsol": 5.12, "LDA": 5.14, "HSE06": 4.39}, "Hill_bulk_and_shear_moduli_GPa": {"r²SCAN+rVV10": [185, 96]}, "gap_eV": {"r²SCAN+rVV10": 4.07, "r²SCAN": 4.07, "PBEsol": 3.55, "LDA": 3.55, "HSE06": 5.24}, "lattice_constants_A": {"r²SCAN+rVV10": [5.278, 5.096, 5.178], "r²SCAN": [5.312, 5.118, 5.174], "PBEsol": [5.284, 5.099, 5.165], "LDA": [5.224, 5.051, 5.137], "HSE06": [5.31, 5.122, 5.158]}, "what_explains_them_in_r²SCAN+rVV10": {"angles_deg": [90.0, 90.0, 99.0], "volume_per_cation_site_A3": 34.39, "density_g_per_cm3": 7.964, "by_element": {"Al": {"coordination": 5.6, "bond_A": 1.966, "bader_charge_e": 2.6, "mean_born_charge_e": 3.51, "shift_against_O_pm_per_MV_per_cm": 0.85}, "Hf": {"coordination": 6.7, "bond_A": 2.127, "bader_charge_e": 2.72, "mean_born_charge_e": 5.18, "shift_against_O_pm_per_MV_per_cm": 0.53}, "Zr": {"coordination": 6.7, "bond_A": 2.134, "bader_charge_e": 2.68, "mean_born_charge_e": 5.25, "shift_against_O_pm_per_MV_per_cm": 0.54}, "Ta": {"coordination": 6.5, "bond_A": 2.039, "bader_charge_e": 3.03, "mean_born_charge_e": 6.21, "shift_against_O_pm_per_MV_per_cm": 0.56}, "O": {"coordination": 3.4, "bond_A": 2.123, "bader_charge_e": -1.35, "mean_born_charge_e": -2.6}}, "largest_shear_stress_that_the_held_shape_leaves_GPa": 0.6, "effective_polar_frequency_per_cm": 346, "ions'_part_of_the_permittivity_33": {"linear": 14.8, "between fields of ±1 MV/cm": 14.9}}}}, "changes": {"from": "Hf0.5Zr0.5O2, stress-free", "the polar phase's mean static permittivity": {"r²SCAN+rVV10": 0.4, "r²SCAN": 0.6, "PBEsol": 0.4, "LDA": 0.4, "HSE06": 0.6, "methods_agree_on_the_sign": "yes"}, "the polar phase's e33, in C/m²": {"r²SCAN+rVV10": -0.09, "r²SCAN": -0.14, "PBEsol": -0.08, "LDA": -0.07, "HSE06": -0.14, "methods_agree_on_the_sign": "yes"}, "the polar phase's d33 with its plane clamped, in pm/V": {"r²SCAN+rVV10": -0.23, "r²SCAN": -0.36, "PBEsol": -0.23, "LDA": -0.16, "HSE06": -0.38, "methods_agree_on_the_sign": "yes"}, "the tetragonal phase's mean static permittivity": {"r²SCAN+rVV10": -3.2, "r²SCAN": -31.5, "PBEsol": 1.7, "LDA": 9.0, "HSE06": -25.5, "methods_agree_on_the_sign": "no"}, "the monoclinic phase's mean static permittivity": {"r²SCAN+rVV10": 0.3, "r²SCAN": 0.4, "PBEsol": 0.3, "LDA": 0.2, "HSE06": 0.4, "methods_agree_on_the_sign": "too close to tell"}}, "r²SCAN+rVV10_structure_of_the_polar_phase": {"cell_A": [[10.497, 0.0, 0.0], [0.0, 10.043, 0.0], [0.0, 0.0, 10.102]], "fractional_positions": {"Al": "0.9709 0.0040 0.9841", "Hf": "0.9831 0.9892 0.5029; 0.0182 0.7633 0.2488; 0.9867 0.4926 0.4974; 0.0156 0.2572 0.7475; 0.7337 0.7591 0.5004; 0.7354 0.2589 0.4988; 0.5132 0.7573 0.7484; 0.5183 0.7573 0.2507; 0.4835 0.4909 0.0021; 0.4827 0.4932 0.4990; 0.5152 0.2602 0.7511; 0.2690 0.9880 0.2517; 0.2344 0.7605 0.0035; 0.2314 0.7583 0.5029; 0.2310 0.2502 0.9991", "Zr": "0.0148 0.7645 0.7579; 0.9862 0.4909 0.0006; 0.0170 0.2498 0.2443; 0.7645 0.9928 0.7509; 0.7721 0.9916 0.2467; 0.7405 0.7606 0.0026; 0.7673 0.4912 0.2513; 0.7351 0.2567 0.0011; 0.4872 0.9900 0.0000; 0.4847 0.9909 0.5018; 0.5155 0.2587 0.2514; 0.2632 0.9911 0.7553; 0.2649 0.4916 0.7515; 0.2636 0.4909 0.2495; 0.2342 0.2567 0.4993", "Ta": "0.7668 0.4917 0.7493", "O": "0.8652 0.8606 0.8751; 0.8814 0.8539 0.6248; 0.8676 0.8531 0.3742; 0.8973 0.8644 0.1190; 0.9275 0.5883 0.8163; 0.8131 0.5868 0.5764; 0.9341 0.5915 0.3222; 0.8192 0.5914 0.0714; 0.8595 0.3613 0.8684; 0.8835 0.3588 0.6256; 0.8666 0.3549 0.3750; 0.8851 0.3542 0.1216; 0.9329 0.0932 0.8228; 0.8163 0.0909 0.5705; 0.9358 0.0880 0.3252; 0.8215 0.0885 0.0634; 0.6156 0.8868 0.8738; 0.6328 0.8935 0.6252; 0.6181 0.8930 0.3754; 0.6397 0.8918 0.1253; 0.6871 0.6512 0.8123; 0.5655 0.6612 0.5683; 0.6849 0.6590 0.3223; 0.5699 0.6581 0.0696; 0.6189 0.4004 0.8719; 0.6397 0.3983 0.6290; 0.6161 0.3940 0.3784; 0.6337 0.3945 0.1248; 0.6806 0.1608 0.8202; 0.5664 0.1640 0.5695; 0.6881 0.1614 0.3182; 0.5688 0.1589 0.0703; 0.3646 0.8540 0.8760; 0.3818 0.8533 0.6272; 0.3671 0.8519 0.3764; 0.3924 0.8550 0.1253; 0.4338 0.5901 0.8213; 0.3170 0.5903 0.5709; 0.4351 0.5885 0.3192; 0.3180 0.5899 0.0702; 0.3667 0.3537 0.8762; 0.3865 0.3568 0.6254; 0.3657 0.3567 0.3757; 0.3841 0.3532 0.1243; 0.4347 0.0895 0.8182; 0.3151 0.0873 0.5695; 0.4371 0.0882 0.3205; 0.3186 0.0867 0.0696; 0.1072 0.9022 0.8919; 0.1308 0.8942 0.6322; 0.1170 0.8953 0.3821; 0.1508 0.8769 0.1406; 0.1802 0.6620 0.8229; 0.0652 0.6599 0.5731; 0.1826 0.6567 0.3270; 0.0688 0.6542 0.0735; 0.1131 0.3925 0.8728; 0.1340 0.3946 0.6228; 0.1140 0.3910 0.3725; 0.1351 0.3862 0.1216; 0.1854 0.1643 0.8147; 0.0648 0.1590 0.5706; 0.1863 0.1581 0.3175; 0.0654 0.1430 0.0636"}}, "notes_on_the_results": {"doubts": ["In r²SCAN and HSE06 the tetragonal cell has distorted with the cell's own period, and only 60 to 63% of the Hf and Zr that could have eight bonds keep them. That can halve its permittivity. The other methods are in a less distorted form.", "In r²SCAN+rVV10 the tetragonal cell would deform if it were wholly free, so its permittivity is only that of a held cell. The other methods weren't tested for that.", "The methods disagree widely on the tetragonal phase's mean static permittivity: from 37.4 to 65.1."]}, "run_times": ["one phase's search with PET-MAD, and its r²SCAN+rVV10 relaxations in our DFT code, 6 runs (96 atoms): 141 to 609 s each on 8 vCPUs (AMD EPYC).", "r²SCAN+rVV10 relaxations and responses to fields and strains, for 3 phases, in our DFT code (96 atoms): 4,234 s on 16 vCPUs (AMD EPYC).", "the phases relaxed again in r²SCAN, in our DFT code, with steps from PET-MAD (96 atoms): 280 s on 8 vCPUs (AMD EPYC).", "r²SCAN relaxations and responses to fields and strains, for 3 phases, in our DFT code (96 atoms): 1,988 s on 16 vCPUs (AMD EPYC).", "the phases relaxed again in PBEsol, in our DFT code, with steps from PET-MAD (96 atoms): 124 s on 8 vCPUs (AMD EPYC).", "PBEsol relaxations and responses to fields and strains, for 3 phases, in our DFT code (96 atoms): 1,045 s on 16 vCPUs (AMD EPYC).", "the phases relaxed again in LDA, in our DFT code, with steps from PET-MAD (96 atoms): 201 s on 8 vCPUs (Intel Xeon).", "LDA relaxations and responses to fields and strains, for 3 phases, in our DFT code (96 atoms): 1,422 s on 16 vCPUs (AMD EPYC).", "HSE06 relaxations and responses to fields and strains, for 3 phases, in our DFT code (96 atoms): 439 s on one H200."]}